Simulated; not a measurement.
{"formula": "HgGa2Se2", "space_group": "R-3m", "property": "infrared spectrum", "method": {"name": "r²SCAN+rVV10, from the harmonic vibrations at Γ and the Born charges, with the response to a field in r²SCAN", "program": "dft", "known_error": "In our tests of r²SCAN on 200 measured infrared and Raman lines of 41 crystals, half of the frequencies were within 1.6% and nine in ten within 7%, soft ones worst, but no intensity was compared with a measurement."}, "notes": ["By symmetry, the optical modes are 2A1g + 2Eg, seen in Raman spectra alone; and 2A2u + 2Eu, seen in infrared spectra alone.", "The lines are at their harmonic, transverse frequencies. Stability away from Γ wasn't calculated. Intensities are areas, averaged over directions and for a mole of the formula as it's written. A relative one has the largest as 100, and is null where symmetry forbids the line. Brackets give the direction of the field that is absorbed. Only the main shares of the kinetic energy are given. A line with no motion named may still stretch bonds.", "The values leave out spin–orbit coupling.", "The remaining notes are on the crystal's structure and ground state.", "The gap in r²SCAN+rVV10 is typically 20 to 30% too narrow, by our tests."], "caution": "Some of these results are doubtful; see the notes after them.", "structure": {"cell": {"a": 3.741, "c": 32.622}, "sites": [["Hg", "3a", 0, 0, 0], ["Ga", "6c", 0, 0, 0.4628], ["Se", "6c", 0, 0, 0.2396]], "relaxed_in": "r²SCAN+rVV10", "starting_structure": "a calculated one from the Alexandria database"}, "values": {"infrared_active_lines": 4, "strongest_line_cm-1": 213, "its_intensity_km_per_mol": 556, "total_intensity_km_per_mol": 608, "highest_polar_longitudinal_frequency_cm-1": 246, "lines": [{"frequency_cm-1": 18, "symmetry": "Eu (⊥ c)", "relative_intensity": 0, "raman_active": false, "kinetic_energy": "Hg 60%, Se 21%, Ga 19%"}, {"frequency_cm-1": 40, "symmetry": "A2u (∥ c)", "relative_intensity": 0, "raman_active": false, "kinetic_energy": "Hg 60%, Se 21%, Ga 19%"}, {"frequency_cm-1": 57, "symmetry": "Eg", "relative_intensity": null, "raman_active": true, "kinetic_energy": "Se 53%, Ga 47%"}, {"frequency_cm-1": 131, "symmetry": "A1g", "relative_intensity": null, "raman_active": true, "kinetic_energy": "Se 85%, Ga 15%"}, {"frequency_cm-1": 208, "symmetry": "Eg", "relative_intensity": null, "raman_active": true, "kinetic_energy": "Ga 53%, Se 47%", "motion": "stretches Ga–Se"}, {"frequency_cm-1": 213, "symmetry": "Eu (⊥ c)", "relative_intensity": 100, "raman_active": false, "kinetic_energy": "Ga 53%, Se 47%", "motion": "stretches Ga–Se"}, {"frequency_cm-1": 241, "symmetry": "A2u (∥ c)", "relative_intensity": 9, "raman_active": false, "kinetic_energy": "Ga 53%, Se 47%", "motion": "stretches Ga–Se"}, {"frequency_cm-1": 311, "symmetry": "A1g", "relative_intensity": null, "raman_active": true, "kinetic_energy": "Ga 85%, Se 15%"}]}, "ground_state": {"method": "r²SCAN+rVV10", "program": "dft", "energy_above_hull_meV_per_atom": 48, "magnetic_order": "none"}, "notes_on_the_results": {"notes": ["The Born charges, as means over directions and each element's atoms, are 0.09 for Hg, 1.84 for Ga and −1.89 for Se.", "The lowest vibration at Γ, at 18 cm⁻¹, is too near zero to tell whether the crystal would distort.", "The remaining notes are on the crystal's structure and ground state.", "The crystal's relaxation began in space group C2/m with 5 atoms in the primitive cell, and ended within 0.03 Å of the higher symmetry of space group R-3m."]}, "run_times": {"this_property": ["r²SCAN+rVV10 finite-difference Γ-point phonons with their ground state (5 atoms, 192 k-points): 68 s on 16 vCPUs (AMD EPYC).", "r²SCAN DFPT permittivity and Born charges with their ground state (5 atoms, 192 k-points, 768-point k-mesh for the field's response in a reduced basis): 4.4 min on 16 vCPUs (AMD EPYC).", "Together these used 88 vCPU-minutes."]}}